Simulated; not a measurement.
{"formula": "RbAuS3", "space_group": "C2/c", "property": "spin–orbit splittings at the band edges", "method": {"name": "r²SCAN with spin–orbit coupling", "program": "dft", "known_error": "In our tests on 11 semiconductors with no atom heavier than tellurium, r²SCAN's split-off energies were typically 5% under the measured ones (in Carrier and Wei, arXiv:cond-mat/0403409), while its gaps are usually too narrow, and its spin splittings have had only one test against measurement (Sakano et al., arXiv:1205.3005)."}, "notes": ["The bands, and so the gap, were made self-consistent with spin–orbit coupling, with no atom moved.", "The crystal has an inversion, which with time reversal keeps every level twofold, so no band's spins are split.", "Coordinates of k are in the reciprocal axes of the conventional cell.", "The remaining notes are on the crystal's structure and ground state.", "The gap in r²SCAN+rVV10 is typically 20 to 30% too narrow, by our tests."], "values": {"r²SCAN_gap_without_the_coupling_eV": 2.11, "r²SCAN_gap_with_the_coupling_eV": 2.11, "valence_top_at": "near k = (0.22, 1, 0.19)", "conduction_bottom_at": "zone-boundary point k = (0, 1, 0)", "valence_spin_splitting_meV": 0, "valence_spin_splitting_coefficient_α_eV_Å": 0, "conduction_spin_splitting_meV": 0, "conduction_spin_splitting_coefficient_α_eV_Å": 0}, "structure": {"cell": {"a": 6.262, "b": 12.578, "c": 7.169, "beta": 108.4}, "sites": [["Rb", "4e", 0, 0.1473, 0.25], ["Au", "4e", 0, 0.4217, 0.25], ["S", "4e", 0, 0.8104, 0.25], ["S", "8f", 0.2474, 0.4101, 0.0734]], "relaxed_in": "r²SCAN+rVV10", "starting_structure": "a calculated one, made by putting other elements into a structure from the Materials Project or the Crystallography Open Database and relaxing it with the learned potential PET-OMat"}, "ground_state": {"method": "r²SCAN+rVV10", "program": "dft", "energy_above_hull_meV_per_atom": 34, "magnetic_order": "none"}, "notes_on_the_results": {"notes": ["Without the coupling, neither edge is a threefold level that lies clear of the other bands, so no split-off energy is given."]}, "run_times": {"this_property": ["r²SCAN single point, 2 runs (10 atoms): 10 s (36 k-points) and 13 s (180 k-points) on 4 vCPUs (Intel Xeon).", "r²SCAN single point with band energies, 3 runs (10 atoms, 36 k-points): from 9 s (bands at 98 k-points) to 15 s (bands at 52 k-points) on 4 vCPUs, summing to 36 s.", "r²SCAN+SOC single point with band energies (10 atoms, 36 k-points, with a search for the band edges over many further k-points): 11 s on 16 vCPUs (Intel Xeon).", "Together these used 6.9 vCPU-minutes."]}}